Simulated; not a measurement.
{"formula": "CrNiIr", "space_group": "P2_1/m", "property": "magnetic ground state among collinear orders", "method": {"name": "r²SCAN", "program": "dft", "known_error": "On metals of V to Ni other than oxides and halides in our tests, it told rightly whether a magnet has a net moment or is an antiferromagnet in 82 of 96, made strong magnets' net moments 14% too large on average, and gave moments to 13 of 22 that have no magnetic order. Its competing phases and elements may have used any of our builds. Put on one zero, their energies agreed within 0.13 meV per atom in nine of ten, but about one magnetic run in fifty ended in another state."}, "notes": ["The moments are spins alone, and a site's is that within a sphere whose radius is about 0.4 of its atom's shortest bond.", "The values with spin–orbit coupling rest on a further run, with no atom moved and the spins started along c. All the others leave it out.", "r²SCAN puts the magnetic metals Cr, Fe and Co too low in energy beside many of their compounds, so one that has been made can seem unstable, most of all where that element is among its competing phases.", "Plain r²SCAN's moments in the antiferromagnetic metals that we tested were about right where the measured ones are large, but 1 to 2 μB too high where those are about 2 μB or less. Plain r²SCAN also gives moments, small or large, to many metals that have no magnetic order."], "caution": "Some of these results are doubtful; see the notes after them.", "values": {"magnetic_order": "antiferromagnetic", "kind_of_order_is_decided_in_this_method": true, "net_moment_μB_per_formula_unit": 0.0, "site_moments_μB": {"Cr": [2.05, -2.05], "Ni": [0.09, -0.09], "Ir": [0.05, -0.05]}, "with_spin_orbit": {"sizes_of_spin_moments_μB": {"Cr": 2.06}}, "without_it_on_the_same_k_points": {"sizes_of_spin_moments_μB": {"Cr": 2.06}}, "list_of_orders": [{"order": "the ground state's order (spins opposed in all of the Cr–Cr pairs at 2.65 Å, none at 3.59 Å, none at 4.48 Å and all at 4.51 Å)", "energy_meV_per_magnetic_atom": -206}, {"order": "spins opposed in all of the Cr–Cr pairs at 2.65 Å, none at 3.59 Å, all at 4.48 Å and half at 4.51 Å", "energy_meV_per_magnetic_atom": -180}, {"order": "spins opposed in all of the Cr–Cr pairs at 2.65 Å, all at 3.59 Å, half at 4.48 Å and half at 4.51 Å", "energy_meV_per_magnetic_atom": -162}, {"order": "spins opposed in all of the Cr–Cr pairs at 2.65 Å, all at 3.59 Å, half at 4.48 Å and none at 4.51 Å", "energy_meV_per_magnetic_atom": -159}, {"order": "parallel spins on Cr with Ni opposed", "energy_meV_per_magnetic_atom": 0}]}, "structure": {"cell": {"a": 4.543, "b": 4.215, "c": 4.511, "beta": 120.65}, "sites": [["Cr", "2e", -0.0029, 0.25, 0.1763], ["Ni", "2e", 0.3402, 0.25, 0.8379], ["Ir", "2e", 0.671, 0.25, 0.4927]], "relaxed_in": "r²SCAN", "starting_structure": "a calculated one from the Alexandria database"}, "ground_state": {"method": "r²SCAN", "program": "dft", "energy_above_hull_meV_per_atom": 70}, "notes_on_the_results": {"notes": ["By their coarse meshes of k-points, the list's energies can be several meV off.", "Spins are opposed in all of the Cr–Cr pairs at 2.65 Å and in none at 3.59 Å. The spins form (1 0 −1) layers 1.4 to 2.5 Å apart, two up and two down.", "This is the lowest state found from 25 collinear starts. The list's distances and energies, per Cr, are from rougher runs with fewer k-points, on one structure close to the final one. With the two compared states relaxed and with the full k-points, this state lies 195 meV per Cr below the state whose large Cr spins are parallel. The list leaves out further states, from −81 up."]}}